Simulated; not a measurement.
{"formula": "Mn3Sb(PO4)4", "space_group": "Pm", "property": "magnetic ground state among collinear orders", "method": {"name": "r²SCAN+U (U = 1.7 eV on Mn)", "program": "dft", "known_error": "On oxides and halides with a U in our tests, it told rightly whether a magnet has a net moment or is an antiferromagnet in 158 of 184, missed measured ordered moments by 0.3 μB on average, and gave an order to 10 of 11 that really have none. Its competing phases and elements may have used any of our builds. Put on one zero, their energies agreed within 0.13 meV per atom in nine of ten, but about one magnetic run in fifty ended in another state."}, "notes": ["The moments are spins alone, and a site's is that within a sphere whose radius is about 0.4 of its atom's shortest bond.", "A label such as Mn1 counts that element's sites, in the structure's order.", "The values with spin–orbit coupling rest on a further run, with no atom moved and the spins started along c. All the others leave it out.", "In our tests on oxides of divalent Mn or Ni, the gap in r²SCAN with a U was mostly too narrow, by up to 1.8 eV."], "caution": "Some of these results are doubtful; see the notes after them.", "values": {"magnetic_order": "antiferromagnetic", "kind_of_order_is_decided_in_this_method": true, "net_moment_μB_per_formula_unit": 0.0, "site_moments_μB": {"Mn1": [3.33, -3.33], "Mn2": [4.05, -4.05], "Mn3": [4.2, -4.2]}, "with_spin_orbit": {"sizes_of_spin_moments_μB": {"Mn": {"from": 3.33, "to": 4.2}}}, "without_it_on_the_same_k_points": {"sizes_of_spin_moments_μB": {"Mn": {"from": 3.33, "to": 4.2}}}, "list_of_orders": [{"order": "the ground state's order (spins opposed in half of the Mn1–Mn3 pairs at 3.88 Å, none of the Mn1–Mn2 pairs at 5.14 Å, none at 5.28 Å and none of the Mn2–Mn3 pairs at 5.36 Å)", "energy_meV_per_magnetic_atom": -7.6}, {"order": "spins opposed in half of the Mn1–Mn3 pairs at 3.88 Å, none of the Mn1–Mn2 pairs at 5.14 Å, all at 5.28 Å and none of the Mn2–Mn3 pairs at 5.36 Å", "energy_meV_per_magnetic_atom": -7.4}, {"order": "spins opposed in half of the Mn1–Mn3 pairs at 3.88 Å, all of the Mn1–Mn2 pairs at 5.14 Å, none at 5.28 Å and all of the Mn2–Mn3 pairs at 5.36 Å", "energy_meV_per_magnetic_atom": -5.9}, {"order": "spins opposed in all of the Mn1–Mn3 pairs at 3.88 Å, none of the Mn1–Mn2 pairs at 5.14 Å, none at 5.28 Å and all of the Mn2–Mn3 pairs at 5.36 Å", "energy_meV_per_magnetic_atom": -4.9}, {"order": "parallel spins", "energy_meV_per_magnetic_atom": 0}]}, "structure": {"cell": {"a": 4.871, "b": 5.96, "c": 9.88, "beta": 89.39}, "sites": [["Mn", "1a", 0, 0, 0], ["Mn", "1a", 0.3376, 0, 0.5055], ["Mn", "1b", 0.5001, 0.5, 0.949], ["Sb", "1b", 0.8454, 0.5, 0.4316], ["P", "1a", 0.5473, 0, 0.821], ["P", "1a", 0.8225, 0, 0.3007], ["P", "1b", 0.0312, 0.5, 0.1299], ["P", "1b", 0.2633, 0.5, 0.6246], ["O", "1a", 0.1217, 0, 0.33], ["O", "1a", 0.2339, 0, 0.8508], ["O", "1a", 0.573, 0, 0.667], ["O", "1a", 0.749, 0, 0.1534], ["O", "1b", 0.1175, 0.5, 0.2881], ["O", "1b", 0.2457, 0.5, 0.7726], ["O", "1b", 0.5686, 0.5, 0.5759], ["O", "1b", 0.7239, 0.5, 0.1318], ["O", "2c", 0.1699, 0.2953, 0.0642], ["O", "2c", 0.1032, 0.305, 0.5496], ["O", "2c", 0.6935, 0.2021, 0.8861], ["O", "2c", 0.6721, 0.2058, 0.3765]], "relaxed_in": "r²SCAN+U (U = 1.7 eV on Mn)", "starting_structure": "a calculated one from the Materials Project"}, "ground_state": {"method": "r²SCAN+U", "program": "dft", "energy_above_hull_meV_per_atom": 77}, "notes_on_the_results": {"notes": ["By their coarse meshes of k-points, the list's energies can be several meV off.", "The crystal's relaxation moved far from the starting structure.", "Spins are opposed in half of the Mn1–Mn3 pairs at 3.88 Å and in all of the Mn1–Mn1 pairs at 4.87 Å. The spins form alternating (1 0 −2) layers, 0.9 to 1.4 Å apart.", "This is the lowest state found from 24 collinear starts. The list's distances and energies, per Mn, are from rougher runs with fewer k-points, on the structure relaxed from parallel spins. With the full k-points, and relaxed only where that promised a gain, this state lies 7.5 meV per Mn below parallel spins. Relaxing this order promised next to no gain, so its structure is the one to which the parallel start relaxed. The list leaves out further states, from −5.8 up. In the list, the state at 0 is a metal.", "The electrons with a U may settle in several states, and this is the lowest that a search found in this cell."]}}